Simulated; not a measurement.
{"formula": "MoS2", "space_group": "P-6m2", "property": "electronic permittivity and Born charges", "method": {"name": "HSE06 perturbation theory, with the ions held, on the structure from r²SCAN+rVV10", "program": "dft", "known_error": "In our tests of HSE06 on 19 crystals without moments, the electronic permittivity was typically 2% from the measured one, and at worst 35% too low."}, "notes": ["The indices and the reflectance, at normal incidence, hold well below the gap and above the vibrations, and the polarisability is by Clausius and Mossotti's relation. A single permittivity is a mean over directions, and the single index and the reflectance follow from the mean electronic permittivity. The principal indices are listed lowest first, and the birefringence is their spread.", "Tensors have x along a and y in the plane of a and b, and a Born tensor is that of the atom at its site's listed position, with a row for each direction of the field. An element's sites are numbered in the structure's order.", "The structure's stability wasn't tested in HSE06.", "The remaining notes are on the crystal's structure and ground state.", "The gap in r²SCAN+rVV10 is typically 20 to 30% too narrow, by our tests."], "caution": "Some of these results are doubtful; see the notes after them.", "structure": {"cell": {"a": 3.172, "c": 19.241}, "sites": [["Mo", "1a", 0, 0, 0], ["Mo", "2h", "1/3", "2/3", 0.3232], ["S", "2g", 0, 0, 0.2423], ["S", "2g", 0, 0, 0.404], ["S", "2h", "1/3", "2/3", 0.0809]], "relaxed_in": "r²SCAN+rVV10", "starting_structure": "a calculated one from the Alexandria database"}, "values": {"electronic_permittivity": 10.8, "refractive_index": 3.29, "principal_refractive_indices": [2.187, 3.72, 3.72], "birefringence": 1.533, "reflectance_below_the_gap": 0.285, "electronic_polarisability_Å3_per_formula_unit": 10.2, "electronic_permittivity_tensor": [[13.8, 0, 0], [0, 13.8, 0], [0, 0, 4.78]], "born_charges_e": [{"site": "Mo1", "mean": -0.81, "tensor": [[-1.01, 0, 0], [0, -1.01, 0], [0, 0, -0.41]]}, {"site": "Mo2", "mean": -0.79, "tensor": [[-1.0, 0, 0], [0, -1.0, 0], [0, 0, -0.37]]}, {"site": "S1", "mean": 0.4, "tensor": [[0.5, 0, 0], [0, 0.5, 0], [0, 0, 0.19]]}, {"site": "S2", "mean": 0.39, "tensor": [[0.5, 0, 0], [0, 0.5, 0], [0, 0, 0.17]]}, {"site": "S3", "mean": 0.4, "tensor": [[0.5, 0, 0], [0, 0.5, 0], [0, 0, 0.2]]}]}, "measured": ["Measured on MoS2 (P63/mmc): electronic permittivity 15.2 (single crystal, in the basal plane, oscillator fit to polarized infrared reflectance).", "Measured on MoS2 (2H, P63/mmc): electronic permittivity 15.2 (in the basal plane, infrared reflectivity).", "Measured on MoS2 (hexagonal, P63/mmc): refractive index 4.7 (at 589 nm, single value for anisotropic crystal).", "Measured on MoS2 (layered, uniaxial, P63/mmc): size of the birefringence 1.34 (at 1550 nm, optically negative, spectroscopic ellipsometry)."], "ground_state": {"method": "r²SCAN+rVV10", "program": "dft", "energy_above_hull_meV_per_atom": 8, "magnetic_order": "none"}, "notes_on_the_results": {"notes": ["Those differ slightly, which adds to the error of any difference between the runs, and can by itself fail a check.", "The field's k-mesh was a little too coarse. So HSE06's response is corrected by two thirds of the change that r²SCAN shows from that mesh to a converged one, since HSE06's electronic permittivity changed by about that share in our tests. Uncorrected, the mean electronic permittivity is 10.67.", "Where the gap without exact exchange is narrow or closed, as it is here, HSE06's electronic permittivity can be far off.", "The remaining notes are on the crystal's structure and ground state.", "In a separate calculation of its elastic constants at 0 K, a strain lowered the structure's energy, so it came out mechanically unstable. These values are for it undistorted.", "The crystal lies 8 meV per atom above another structure of this formula, a measured one (COD 1531960) in space group P6_3/mmc."]}, "run_times": {"this_property": ["HSE06 single point (9 atoms, 36 k-points): 9 s on 16 vCPUs (Intel Xeon).", "HSE06 DFPT permittivity and Born charges with their ground state (9 atoms, 36 k-points): 3.5 min on 16 vCPUs (Intel Xeon).", "r²SCAN DFPT permittivity and Born charges with their ground state (9 atoms, 36 k-points): 44 s on 4 vCPUs (Intel Xeon).", "r²SCAN DFPT permittivity and Born charges with their ground state (9 atoms, 162 k-points, further k-points of its own for the field's response): 11 s on 16 vCPUs (Intel Xeon).", "Together these used 63 vCPU-minutes."]}}